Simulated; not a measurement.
{"step": "Mo((CH3)3CN)2(N(CH3)2)2* → Mo(CH3C(CH2)(CH3)N)((CH3)3CN)(N(CH3)2)2* + H*", "face": "Mo(111)", "about": "Part of a network of reactions for the thermal atomic layer deposition of Mo on itself. The slab was cut from the crystal at rev-vdW-DF2's lattice (a = 3.149 Å), and is 9.7 Å thick, with its lowest 50% of atoms held. In rev-vdW-DF2 its surface energy is 8% above that of the lowest face that was tried, (110). In rev-vdW-DF2's tests of this slab with Cl, CO and an adatom, a finer k-mesh than the energies' moved an energy of adsorption by up to 0.03 eV (1.5%), a wider cell (where the site was the same) by 0.010 eV (0.6%), and more held layers by 0.06 eV (3.7%), where the percentages are of those energies' mean size.", "method": "Plane-wave PAW DFT in our DFT code. rev-vdW-DF2 made the structures and vibrations, from starts that learned potentials proposed, and r²SCAN+rVV10, optB88-vdW and RPBE are single points on those structures. optB88-vdW is close kin to rev-vdW-DF2, so their agreement shows little, and RPBE has no dispersion, so it binds large fragments too weakly. A star marks what is adsorbed. Each fragment is alone in its cell on a clean face, where a film that grows is crowded and rough. Energies are electronic, with no zero-point energy unless they say so. The slab is Mo108, with its lowest 54 atoms held, in a cell of 1.55 nm² by 27.5 Å, with a dipole correction. Its k-mesh is 2×2 shifted for structures and 2×2 shifted for energies, which are extrapolated from a Gaussian smearing of 0.2 eV. Each energy had a search for lower electronic states. rev-vdW-DF2's also tested for a magnet, and the other methods have spin only where it found one. Wavenumbers are with the slab held still, so by the reduced mass the stretch of a bond to one of its atoms is too low, by up to about half where that atom is much the lighter. Reactants and products are each at their lowest found, and apart, from runs that aren't among those timed here. For a metal complex that any cycle doses, a whole silane, H2, O2, O3 and N2O, that is only among the forms in which it lands from the gas. Free molecules and solids were relaxed in rev-vdW-DF2 too, in cells and meshes of their own, and each method has one cutoff for them and the slab. Atoms count as bonded within 1.22 times the sum of their covalent radii plus 0.1 Å, and hollows of different stacking aren't told apart.", "search": "The learned potential PET-MAD began 18 scans and 40 guesses with the bonds half made, and refined the lowest, which it also tried at 24 other places. Another learned potential climbed from 32 copies of the lowest tops. DFT tried 4 of the lowest paths, and a lower one may exist. Moves between sites and conformers are taken to be faster than the step. One calculator jumped between all these structures, which is the likely cause of any warning on its trajectory's energy.", "known_errors": ["Against 15 barriers of small molecules on Ru, Rh, Ir and NiAl, derived from measurements (three are those of functionals that match molecular beams, one of them RPBE), the mean absolute error was 0.41 eV (46% of the mean size) in rev-vdW-DF2, 0.50 (55%) in r²SCAN+rVV10, 0.35 (39%) in optB88-vdW and 0.16 (18%) in RPBE. On average rev-vdW-DF2 put the 7 from the gas 0.56 eV (77%) too low, the 5 splittings on the surface 0.29 eV (31%) too low and the 3 recombinations 0.28 eV (22%) too high. In rev-vdW-DF2, 29 differences between them of over 0.2 eV (0.87 on average) were 58% off, and 86% had the right sign. So rev-vdW-DF2 missed our pass mark (0.2 eV and 25%, with differences under 50% off and 85% right in sign). RPBE met it. Trends between faces are barely tested. No measured case had a halogen, a precursor or a large ligand, or was on Mo or a silicide.", "In all 26 whole reactions that were checked against tabulated enthalpies (of metal halides, carbonyls and RuO₄), all four methods put the way from the gaseous precursor to the film too far uphill, by a mean 1.6 to 1.9 eV a molecule (47% to 57% of the mean size). Their spread doesn't show this error, and how it's shared among the steps is unknown.", "A random 162 steps were searched again on PET-MAD alone, about three times as hard and from another seed. In rev-vdW-DF2 its top was over 0.1 eV lower (about 14% of a typical barrier) in 24, and that much higher in 11. Only 10 of the lower ones were converged saddles that lead to the products, and those were at most 0.5 eV lower.", "As a test of the program alone, VASP made r²SCAN+rVV10 single points on the same structures for 1099 steps of smaller fragments without spin. Its barriers differed from our DFT code's by a mean 0.004 eV (0.6% of their mean size), and by at most 0.03."], "outcome": "The top is a saddle that was converged on DFT's forces, with a negative curvature along its mode. DFT relaxations from its two sides gave the structures before and after it. Those could stop at 0.05 eV/Å, so either may be a shelf and no true minimum.", "top_above_the_reactants_eV": {"rev-vdW-DF2": 0.53, "r²SCAN+rVV10": 0.58, "optB88-vdW": 0.61, "RPBE": 0.6, "range": "0.08 eV, 14% of their mean size (0.08 eV without RPBE)"}, "top_above_the_free_molecule_eV": {"rev-vdW-DF2": -4.24, "r²SCAN+rVV10": -5.0, "optB88-vdW": -4.07, "RPBE": 0.26, "range": "5.26 eV, 155% of their mean size (0.93 eV without RPBE)", "signs": "differ, but only by RPBE's"}, "reaction_energy_eV": {"rev-vdW-DF2": -0.27, "r²SCAN+rVV10": -0.33, "optB88-vdW": -0.27, "RPBE": -0.26, "range": "0.07 eV, 25% of their mean size (0.06 eV without RPBE)", "signs": "agree"}, "rates": {"about": "By transition-state theory, at kT/h over the highest in free energy of the top and the two sides, with no tunnelling, diffusion or count of equivalent paths. Where two fragments meet, a constant is per site, and is to be multiplied by both coverages. The adsorbate's atoms vibrate harmonically on a rigid slab, with imaginary modes and those under 50 cm⁻¹ raised to that, which understates the entropy of what is loosely bound.", "°C": [200, 300, 400], "forward": {"rev-vdW-DF2_zero_point_change_to_the_top_eV": -0.17, "rev-vdW-DF2_prefactor_over_the_top_at_300_°C_per_s": "4.9e+12", "log10_rate_constant_per_s": {"rev-vdW-DF2": [8.7, 9.5, 10.0], "r²SCAN+rVV10": [8.2, 9.0, 9.6], "optB88-vdW": [7.9, 8.8, 9.4], "RPBE": [8.0, 8.9, 9.5], "range": [0.8, 0.7, 0.6], "range_without_RPBE": [0.8, 0.7, 0.6]}}, "backward": {"rev-vdW-DF2_zero_point_change_to_the_top_eV": 0.0, "rev-vdW-DF2_prefactor_over_the_top_at_300_°C_per_s": "3.9e+12", "log10_rate_constant_per_s": {"rev-vdW-DF2": [4.1, 5.6, 6.6], "r²SCAN+rVV10": [2.9, 4.6, 5.8], "optB88-vdW": [3.2, 4.8, 6.0], "RPBE": [3.5, 5.1, 6.2], "range": [1.2, 1.0, 0.8], "range_without_RPBE": [1.2, 1.0, 0.8]}}, "from_the_gas": {"about": "Of an ideal gas that is trapped at every collision, and then either leaves or takes this step, on 15 sites a nm².", "collisions_per_site_and_s_at_10_Pa": [4500.0, 4100.0, 3700.0], "log10_chance_per_collision": {"rev-vdW-DF2": [0.0, 0.0, 0.0], "r²SCAN+rVV10": [0.0, 0.0, 0.0], "optB88-vdW": [0.0, 0.0, 0.0], "RPBE": [-12.3, -12.1, -11.9], "range": [12.3, 12.1, 11.9], "range_without_RPBE": [0.0, 0.0, 0.0]}}}, "in_rev-vdW-DF2": {"apart": {"Mo((CH3)3CN)2(N(CH3)2)2*": "Mo to 7 Mo; N to 2 Mo (×2); C to 1 Mo (×2); H to 1 Mo (×2); N to 1 Mo (×2)", "Mo(CH3C(CH2)(CH3)N)((CH3)3CN)(N(CH3)2)2*": "Mo to 7 Mo; C to 1 Mo (×3); N to 2 Mo (×2); N to 1 Mo (×2); H to 1 Mo", "H*": "H to 2 Mo"}, "along_the_path": {"before": {"eV_against_the_top_on_the_structures_mesh": -0.54, "parting_C7–H9_Å": 1.12, "bonded": "Mo to 7 Mo; N to 2 Mo (×2); C to 1 Mo (×2); H to 1 Mo (×2); N to 1 Mo (×2)"}, "top": {"eV_against_the_top_on_the_structures_mesh": 0.0, "parting_C7–H9_Å": 1.54, "bonded": "Mo to 7 Mo; C to 1 Mo (×3); H to 2 Mo; N to 2 Mo (×2); H to 1 Mo; N to 1 Mo (×2)"}, "after": {"eV_against_the_top_on_the_structures_mesh": -0.54, "parting_C7–H9_Å": 2.55, "bonded": "Mo to 7 Mo; C to 1 Mo (×3); H to 3 Mo; N to 2 Mo (×2); H to 1 Mo (×2); N to 1 Mo (×2)"}}, "at_the_top": {"bonds_to_the_slab_Å": {"Mo1–Mo(s)": [2.69, 2.74, 2.87, 3.0, 3.04, 3.23, 3.34], "C7–Mo(s)": [2.33], "H9–Mo(s)": [1.81, 2.06], "N15–Mo(s)": [2.1, 2.14], "C25–Mo(s)": [2.66], "N29–Mo(s)": [2.11, 2.12], "C30–Mo(s)": [2.44], "H31–Mo(s)": [2.05], "N34–Mo(s)": [2.21], "N43–Mo(s)": [2.14]}, "own_bonds_Å": {"C2–C6": 1.54, "C6–C7": 1.54, "C6–C11": 1.54, "Mo1–N15": 2.2, "C6–N15": 1.52, "C16–C20": 1.54, "C20–C21": 1.54, "C20–C25": 1.54, "Mo1–N29": 2.13, "C20–N29": 1.51, "Mo1–N34": 2.2, "C30–N34": 1.47, "N34–C35": 1.48, "Mo1–N43": 2.41, "C39–N43": 1.48, "N43–C44": 1.48}, "bader_charge_e": -2.32, "bader_charges_e": {"Mo1": 1.05, "C2": 0.02, "C6": 0.32, "C7": -0.25, "C11": -0.01, "N15": -1.17, "C16": 0.02, "C20": 0.34, "C21": -0.02, "C25": -0.05, "N29": -1.16, "C30": 0.21, "N34": -1.08, "C35": 0.32, "C39": 0.26, "N43": -1.09, "C44": 0.28}, "work_function_eV": {"clean": 4.27, "with_it": 3.17}, "d_band_centre_of_the_bonded_atoms_when_clean_eV": -0.15, "largest_move_of_a_slab_atom_Å": 0.23, "wavenumbers_cm-1": "943i 60 79 86 97 99 115 134 138 140 152 158 159 163 176 192 196 203 212 225 231 236 244 254 256 268 277 286 293 300 305 319 331 336 359 388 413 423 427 433 472 483 491 495 518 526 530 555 561 609 762 769 786 838 864 873 878 879 897 908 913 947 968 979 992 994 1007 1009 1047 1055 1056 1077 1085 1098 1104 1106 1124 1161 1171 1175 1180 1182 1190 1283 1313 1326 1330 1348 1356 1358 1383 1384 1392 1397 1402 1406 1409 1412 1419 1421 1424 1426 1434 1434 1443 1445 1456 1461 1466 1499 1547 1556 2485 2658 2775 2837 2848 2851 2851 2857 2870 2898 2910 2917 2934 2947 2949 2951 2955 2956 2976 2991 2996 3007 3020 3025 3045 3047 3053 3061 3072", "structure_Å": "Mo1 0.00 0.00 1.28; C2 2.38 -1.03 3.86; H3 2.50 0.01 4.20; H4 1.31 -1.27 3.86; H5 2.89 -1.68 4.59; C6 3.01 -1.20 2.46; C7 3.40 -2.67 2.17; H8 2.68 -3.40 2.55; H9 2.80 -2.86 0.77; H10 4.37 -2.92 2.65; C11 4.34 -0.41 2.48; H12 4.94 -0.62 1.58; H13 4.17 0.68 2.50; H14 4.92 -0.69 3.37; N15 2.09 -0.69 1.38; C16 0.56 2.17 3.96; H17 0.69 1.08 3.94; H18 -0.49 2.39 4.18; H19 1.15 2.56 4.80; C20 1.07 2.80 2.65; C21 2.59 2.91 2.79; H22 3.06 3.21 1.83; H23 3.03 1.96 3.13; H24 2.85 3.68 3.55; C25 0.54 4.24 2.50; H26 1.23 4.79 1.81; H27 -0.51 4.27 2.16; H28 0.59 4.80 3.45; N29 0.73 2.00 1.42; C30 -2.27 2.23 2.32; H31 -2.24 2.78 1.33; H32 -3.31 2.26 2.69; H33 -1.65 2.88 2.95; N34 -1.78 0.84 2.26; C35 -2.23 0.21 3.52; H36 -1.64 -0.68 3.75; H37 -2.09 0.92 4.35; H38 -3.31 -0.05 3.49; C39 -2.30 -2.39 2.21; H40 -2.56 -2.37 3.29; H41 -2.58 -3.40 1.83; H42 -2.92 -1.61 1.72; N43 -0.87 -2.14 1.98; C44 -0.16 -3.02 2.93; H45 -0.26 -2.66 3.98; H46 -0.58 -4.05 2.90; H47 0.91 -3.08 2.70; Mo(s) -0.02 -0.11 -1.46; Mo(s) 2.21 -1.43 -0.59; Mo(s) 0.01 2.45 -0.52; Mo(s) -2.24 -1.42 -0.74; Mo(s) -0.06 -2.75 0.09; Mo(s) -2.40 1.10 0.16; Mo(s) 2.21 1.10 0.22; Mo(s) 4.50 -2.83 0.12; Mo(s) -0.01 5.14 0.06"}}, "notes": ["Whatever has over nine atoms other than H is in a wider cell than the rest. Each energy is taken against its own cell's clean slab."], "run_times": ["a search for a fragment's poses with the learned potential PET-MAD (155 atoms): 8,949 s on 16 vCPUs (Intel Xeon).", "a search for a step's saddles with the learned potential PET-MAD (155 atoms): 974 s on 16 vCPUs (AMD EPYC).", "rev-vdW-DF2 search for a saddle and its ends in our DFT code, with the learned potential PET-MAD choosing the steps, 2 runs (155 atoms): 987 to 2,494 s each on 16 vCPUs (AMD EPYC).", "rev-vdW-DF2 relaxation of a slab in our DFT code (108 atoms): 110 s on 16 vCPUs (AMD EPYC).", "rev-vdW-DF2 single point on a slab in our DFT code, with a search for lower electronic states, 3 runs (108 to 155 atoms): 54 to 1,088 s each on 16 vCPUs (AMD EPYC).", "r²SCAN+rVV10 single point on a slab in our DFT code, with a search for lower electronic states, 2 runs (108 to 155 atoms): 296 to 330 s each on 16 vCPUs (AMD EPYC, Intel Xeon).", "optB88-vdW single point on a slab in our DFT code, with a search for lower electronic states, 2 runs (108 to 155 atoms): 64 to 163 s each on 16 vCPUs (AMD EPYC, Intel Xeon).", "RPBE single point on a slab in our DFT code, with a search for lower electronic states, 2 runs (108 to 155 atoms): 70 to 98 s each on 16 vCPUs (AMD EPYC).", "searches for saddles and their ends with a learned potential, and not DFT (155 atoms): 24 s on one shared H100.", "rev-vdW-DF2 force constants of an adsorbate by finite differences in our DFT code, 8 runs (155 atoms): 1,701 to 5,628 s each on 16 vCPUs (AMD EPYC, Intel Xeon)."]}